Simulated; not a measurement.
{"formula": "CaMg3Cu", "space_group": "Cmmm", "property": "Bader charges", "method": {"name": "r²SCAN, with Bader's analysis of the density", "program": "our DFT code", "known_error": "In our tests on over 100 crystals, our DFT code's and VASP's mean charges of an element differed by 0.01 e in the median, and by about 0.3 e at most, in perchlorates, where our DFT code's match a calculation with all the electrons."}, "notes": ["Sites are numbered by element in the order of the structure's list, and are given only where an element's atoms differ by 0.05 e or more.", "A Bader charge is not an oxidation state: in a salt it's usually smaller, and in an alloy it also counts how the atoms share the space.", "Our own script averages the atoms' charges, and gives any maximum of the density on a bond between two like atoms of a non-metal or metalloid to those atoms.", "Electrons between the atoms, as in an electride, count as an atom's unless the density has a maximum there."], "structure": {"cell": {"a": 8.552, "b": 12.638, "c": 4.254}, "sites": [["Ca", "4i", 0, 0.2919, 0], ["Mg", "2a", 0, 0, 0], ["Mg", "2c", 0.5, 0, 0.5], ["Mg", "8q", 0.1961, 0.1233, 0.5], ["Cu", "4g", 0.3127, 0, 0]], "relaxed_in": "r²SCAN", "starting_structure": "a calculated one from the Alexandria database"}, "values": {"mean_charges_e": {"Ca": 1.28, "Mg": 0.66, "Cu": -3.25}, "charges_of_unlike_sites_e": {"Mg1": 1.08, "Mg2": 1.29, "Mg3": 0.39}, "mean_basin_volumes_Å3": {"Ca": 16.8, "Mg": 17.7, "Cu": 45.1}}, "ground_state": {"method": "r²SCAN", "program": "our DFT code", "energy_above_hull_meV_per_atom": 28, "magnetic_order": "none"}, "run_times": {"this_property": ["Our DFT code, r²SCAN single point with Bader charges (10 atoms, 384 k-points): 35 s on 4 vCPUs (AMD EPYC)."]}}